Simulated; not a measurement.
{"formula": "PdSn4", "space_group": "Ccce", "property": "lattice thermal conductivity", "of": {"temperature_K": 600}, "method": {"name": "the phonons' Boltzmann equation with three-phonon, four-phonon and isotope scattering but none by electrons, and wave-like tunnelling between branches, on forces from r²SCAN", "program": "The DFT code, phono3py 4.13 and FourPhonon 1.3, with our own scripts for the force constants", "known_error": "In our tests near 300 K, some in PBEsol, crystals that were too anharmonic for this method or had imaginary modes came out at 0.3 to 4 times the measured value."}, "notes": ["In r²SCAN the crystal has no gap, or one of under 0.1 eV. Heat that electrons carry, which is most of a good metal's, is left out, and so is their scattering of phonons. In our test, InAs, InSb and black phosphorus, whose calculated gaps are under 0.1 eV, came within 13% of their measured conductivities. Cu, TiC and θ-TaN came within 15% of the lattice's part in published calculations that have that scattering, but W was 4 times as high. Al was about 2 to 3.5 times as high as published even without it. TiN, HfN, TaC and NbC, which were checked for their high values, were 4 to 9 times as high as published lattice parts.", "The supercells' electrons are smeared by 0.2 eV, which weakens any anomaly that comes from the Fermi surface.", "Wavevectors q are in the reciprocal axes of the conventional cell.", "The values leave out spin–orbit coupling.", "The remaining notes are on the crystal's structure and ground state.", "r²SCAN puts grey tin, the reference for Sn, about 0.1 eV per atom too far below white tin, the metal (against the real difference in Mehl et al., arXiv:2010.07168). So a metal's formation energy can be about 0.1 eV too high for each Sn atom, as our fit to measured intermetallics also finds, with a wide scatter. That changes its energy above the hull only where elemental Sn is a competing phase."], "caution": "Some of these results are doubtful; see the notes after them.", "values": {"conductivity_W_per_m_K": null}, "structure": {"origin_choice": 2, "cell": {"a": 6.478, "b": 11.571, "c": 6.441}, "sites": [["Pd", "4a", 0, 0.25, 0.25], ["Sn", "16i", 0.1708, 0.1243, 0.5807]], "relaxed_in": "r²SCAN", "starting_structure": "a measured one from the Crystallography Open Database"}, "ground_state": {"method": "r²SCAN", "program": "dft", "energy_above_hull_meV_per_atom": 55, "magnetic_order": "none"}, "notes_on_the_results": {"notes": ["The conductivity isn't settled, since in displacements as large as thermal motion's at 600 K the cubic forces are 37.6% of the harmonic ones, and we trust force constants of the lattice at rest only up to 30%. Its phonons' widths are on average 7.6% of their frequencies. The fitted force constants give no imaginary phonon.", "The solution itself came to 0.79 W/(m K), as a mean over directions. That and the figures below may be far off, and count as no values. In our tests, crystals that were too anharmonic mostly came out at 0.4 to 0.9 times their measured conductivities, but CuI at 4 times. The force constants were fitted to the forces in 128 randomly displaced supercells, without the long-range forces of Born charges, which need a gap.", "By direction, the solution came to 0.98 W/(m K) along a, 0.52 along b and 0.88 along c.", "The heat capacity is 1.71 MJ/(m³ K). In displacements as large as classical thermal motion's, the cubic forces are 38% of the harmonic ones. The strongest bonds set that figure, which says little of a loosely held atom. Over all the modes, most of which carry little heat, the phonons' widths are on average 7.6% of their frequencies. Four-phonon collisions make 18% of the scattering of those that carry the heat.", "Half of the heat is carried by phonons below 28 cm⁻¹, and nine tenths below 76, in a spectrum that reaches 157. Half is carried by free paths of over 14 nm, in modes that hold 0.54% of the heat capacity. Half is carried by phonons that are faster than 1.6 km/s, and half by those that live longer than 7.4 ps. These medians follow whichever modes still carry the heat, so more scattering can raise them.", "By frequency, in steps of 20 cm⁻¹ from zero, the shares of the heat are 29, 43, 14, 5, 4 and 4%, with 1% above 120. By branch, counted from the lowest at each wavevector, the first 6 carry 27, 28, 22, 5, 3 and 1%, and the other 24 together 14%.", "These are the 8 modes with the largest shares of the heat on this mesh of 810 wavevectors, each with its number of equivalent wavevectors, its frequency, speed and lifetime, and their joint share: branch 3 at q = (1/9, 0, 0), ×2, 21 cm⁻¹, 3.5 km/s, 25 ps, 3.7%; branch 3 at q = (0, 0, 1/9), ×2, 20 cm⁻¹, 3.5 km/s, 22 ps, 3.2%; branch 1 at q = (0, 0, 1/9), ×2, 9 cm⁻¹, 1.6 km/s, 100 ps, 3.0%; branch 3 at q = (1/9, 1/5, 0), ×4, 28 cm⁻¹, 3.3 km/s, 13 ps, 2.9%; branch 1 at q = (0, 1/5, 0), ×2, 9 cm⁻¹, 1.4 km/s, 110 ps, 2.8%; branch 2 at q = (1/9, 0, 1/9), ×4, 16 cm⁻¹, 1.9 km/s, 37 ps, 2.7%; branch 3 at q = (1/9, 1/5, 1/9), ×8, 34 cm⁻¹, 3.2 km/s, 6.8 ps, 2.5%; branch 3 at q = (0, 1/5, 1/9), ×4, 27 cm⁻¹, 3.1 km/s, 12 ps, 2.5%. The modes nearest Γ also stand for the longer waves that the mesh misses, so their shares, and those of the lowest frequencies, depend on the mesh. The four-phonon rates are sampled at random, so the lifetime and share of a mode that is scattered mostly that way can be far off.", "It would be 19% higher without four-phonon scattering, the same with one isotope of each element, and 1% lower by relaxation times, which treat every collision as resisting the flow. Tunnelling between modes gives 18% of it, or 0.15 W/(m K), which is left out of the shares of the heat above. Tunnelling isn't calculated again for any figure in grains, with one isotope or without four-phonon scattering. Our own correction for the longest sound waves, which phono3py's mesh samples poorly, gives 13% of the conductivity. In grains of 100 nm, whose walls scatter every phonon, it is 0.65 W/(m K), or 82% as much.", "At 600 K its phonons are strongly damped. Heat then also shifts their frequencies, which is left out, and can change the value by a third or more.", "A separate calculation of its harmonic spectrum, by frozen waves, found no imaginary mode at its own wavevectors."]}, "run_times": {"this_property": ["Drawing of randomly displaced supercells: 1 s on 4 vCPUs (AMD EPYC).", "r²SCAN single point, 132 runs: from 14 s (30 atoms, 24 k-points) to 2.1 min (50 atoms, 48 k-points) on 16 vCPUs (AMD EPYC), summing to 2.3 h.", "phono3py and FourPhonon, phonon Boltzmann transport with three-phonon scattering and randomly sampled four-phonon processes, after a fit of force constants to given forces (10 atoms, 810 three-phonon q-points): 2.5 min on 16 vCPUs (AMD EPYC).", "Together these used 37 vCPU-hours."]}}